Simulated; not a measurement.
{"formula": "Hf2ZrPt4Sb4", "space_group": "I-42m", "property": "point defect", "of": {"defect": "O on Sb's site", "site": ["Sb", "4c", 0, 0.5, 0]}, "method": {"name": "HSE06 supercell at one k-point, with the atoms held where r²SCAN left them after a search in PBEsol, and corrected for its size", "program": "VASP 6.6.1, with our DFT code for the band gap and the permittivities, and pydefect 0.10.1 for the correction"}, "notes": ["Only the nearest neighbours are listed, so longer bonds may be left out.", "The remaining notes are on the crystal's structure and ground state.", "The gap in r²SCAN is typically 20 to 30% too narrow, by our tests.", "With spin–orbit coupling a gap in r²SCAN is usually too narrow, so it needn't be nearer the real one than the gap without."], "caution": "Some of these results are doubtful; see the notes after them.", "values": {"host_band_gap_eV": 1.47, "stable_charges": [0, -1, -2], "further_charges_may_be_stable": true, "transition_levels": [{"charges": "0/-1", "above_valence_band_eV": 0.73, "below_conduction_band_eV": 0.74}, {"charges": "-1/-2", "above_valence_band_eV": 1.18, "below_conduction_band_eV": 0.28}]}, "structure": {"cell": {"a": 6.371, "c": 12.482}, "sites": [["Hf", "4d", 0, 0.5, 0.25], ["Zr", "2a", 0, 0, 0], ["Pt", "8i", 0.2358, 0.2358, 0.1321], ["Sb", "4c", 0, 0.5, 0], ["Sb", "4e", 0, 0, 0.2662]], "relaxed_in": "r²SCAN", "starting_structure": "a calculated one from the Open Quantum Materials Database"}, "ground_state": {"method": "r²SCAN", "program": "our DFT code", "energy_above_hull_meV_per_atom": 0, "magnetic_order": "none"}, "notes_on_the_results": {"notes": ["Charges from +1 to −3 were calculated, in a supercell of 55 atoms whose images lie 11.8 Å apart. There, at one mean-value k-point, away from Γ, VASP relaxed 22 defect structures with PBEsol, and then, with r²SCAN, the best at each charge that the defect held. A relaxation stops, often at its first step in the second functional, once it is predicted to gain under 4 meV more in the first or 8 meV in the second, and that gain is counted. One that runs out of steps may have up to 50 meV left. The size correction (after Kumagai and Oba) uses a static permittivity of 17.8 to 18.4 by axis. Of two sites it is on the one that is lowest at a charge of +1, by 1.14 eV in PBEsol. Its other charges were started only there, and on another site its levels may differ.", "VASP then ran HSE06 on four of the defect's structures and on the perfect cell, with the atoms held. Those are the states that were stable in r²SCAN or might become so, and the hybrid hasn't tested any other charge. The valence-band top is the perfect cell's highest level, moved by r²SCAN's step from its k-point to the true top, and the gap of 1.5 eV is HSE06's by our DFT code. These values leave out spin–orbit coupling, which narrows the ground state's gap by 0.15 eV.", "A carrier is widely spread in the hybrid. In so small a cell its exchange with itself and the size correction then make its level too deep, so that isn't settled.", "A charge of +1 isn't counted, since its last carriers are probably the band's own, which only so small a cell holds near the defect.", "As the Fermi level rises through the gap, the defect's charge seems to go from +1 to 0, then −1, then −2. (+1/0) isn't settled, and came out 0.31 eV above the valence-band top and 1.16 eV below the conduction-band bottom. (0/−1) lies 0.73 eV above the valence-band top and 0.74 eV below the conduction-band bottom. (−1/−2) lies 1.18 eV above the valence-band top and 0.28 eV below the conduction-band bottom.", "Counting from the valence-band top, the study from r²SCAN's energies, in the same gap, has (0/−1) at 0.68 eV; (−1/−2) at 1.11 eV.", "At a charge of +1, it has 1 Hf at 2.04 Å, 1 Zr at 2.12 Å and 1 Pt at 2.30 Å, where Sb had 4 Pt at 2.79 Å, 2 Hf at 3.12 Å and 2 Zr at 3.19 Å (of which 1 Hf is now 4.30 Å away, 1 Zr is now 4.41 Å away and 3 Pt are now 3.11 to 4.22 Å away), and lies 1.4 Å off the site. At a charge of 0, with one unpaired electron and 61% of the atoms' spin on two Hf, one Zr and one Pt, it has 1 Hf at 2.04 Å, 1 Zr at 2.12 Å and 1 Pt at 2.30 Å, where Sb had 4 Pt at 2.79 Å, 2 Hf at 3.12 Å and 2 Zr at 3.19 Å (of which 1 Hf is now 4.30 Å away, 1 Zr is now 4.42 Å away and 3 Pt are now 3.11 to 4.24 Å away), and lies 1.5 Å off the site. At a charge of −1, it has 1 Hf at 2.01 Å, 1 Zr at 2.11 Å and 1 Pt at 2.31 Å, where Sb had 4 Pt at 2.79 Å, 2 Hf at 3.12 Å and 2 Zr at 3.19 Å (of which 1 Hf is now 4.34 Å away, 1 Zr is now 4.46 Å away and 3 Pt are now 3.14 to 4.29 Å away), and lies 1.5 Å off the site. At a charge of −2, with one unpaired electron and 63% of the atoms' spin on one Pt, one Zr and two Hf, it has 1 Hf at 1.99 Å, 1 Zr at 2.07 Å and 1 Pt at 2.30 Å, where Sb had 4 Pt at 2.79 Å, 2 Hf at 3.12 Å and 2 Zr at 3.19 Å (of which 1 Hf is now 4.35 Å away, 1 Zr is now 4.35 Å away and 3 Pt are now 3.16 to 4.26 Å away), and lies 1.5 Å off the site.", "At a charge of +1 a carrier has a wide orbital, which in so small a cell gains up to 0.10 eV too much by exchange with itself, so it may be bound that much less.", "This method has missed carriers that trap themselves on low-spin Co in its oxides, so it may miss one on Pt here, and a level near a band edge may in truth be deeper. That near the conduction-band bottom, and at so high a charge, (−1/−2) may not lie in the gap at all, given the error of the correction for the cell's size."], "on_the_method": {"known_error": "Twenty donors' levels were 0.13 eV from measured ones on average, but the eight deeper than 0.1 eV were 0.3 off and the worst 1.2."}}, "run_times": {"this_property": ["Our DFT code, r²SCAN single point (11 atoms, 36 k-points): 18 s on 4 vCPUs (Intel Xeon).", "Our DFT code, HSE06 single point with band energies (11 atoms, 75 k-points, bands at 5 k-points): 4.5 min on 16 vCPUs (Intel Xeon).", "Our DFT code, r²SCAN single point with band energies (11 atoms, 75 k-points, bands at 4 k-points): 11 s on 4 vCPUs (Intel Xeon).", "Our DFT code, r²SCAN DFPT Γ-point phonons, permittivity and Born charges with their ground state (11 atoms, 75 k-points, further k-points of its own for the field's response): 86 s on 16 vCPUs (AMD EPYC).", "pydefect, finite-size charge corrections, 30 runs: 1 to 3 s each on 4 vCPUs (AMD EPYC), summing to 63 s.", "Its runs, timed or not, include those on the perfect crystal, and the semilocal search for the defect's structures."]}}